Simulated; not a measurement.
{"formula": "AgGaGeSe4", "space_group": "I-4", "property": "dielectric response", "method": {"name": "r²SCAN perturbation theory for the field, and r²SCAN+rVV10 finite displacements for the vibrations, at 0 K", "program": "dft", "known_error": "In our tests against measurements, in r²SCAN, electronic permittivities over 5, in transition metals' compounds, were typically 16% too high (12 crystals), and static ones under 20 in those compounds were 13% off (10, mostly measured at room temperature)."}, "notes": ["The indices and the reflectance, at normal incidence, hold well below the gap and above the vibrations, and the polarisability is by Clausius and Mossotti's relation. A single permittivity is a mean over directions, and the single index and the reflectance follow from the mean electronic permittivity. The principal indices are listed lowest first, and the birefringence is their spread.", "Tensors have x along a and y in the plane of a and b, and a Born tensor is that of the atom at its site's listed position, with a row for each direction of the field.", "The listed frequencies are harmonic, at Γ and transverse, with each degenerate set given once. Stability away from Γ wasn't calculated.", "The static permittivity is for a cell that keeps its shape, so it leaves out any part from a piezoelectric strain.", "The remaining notes are on the crystal's structure and ground state.", "r²SCAN+rVV10 puts Cu's and Ag's filled d levels too high, so such a compound's gap is typically 0.6 to 1.1 eV too narrow, and can close."], "structure": {"cell": {"a": 5.765, "c": 10.458}, "sites": [["Ag", "2a", 0, 0, 0], ["Ga", "2c", 0, 0.5, 0.25], ["Ge", "2b", 0, 0, 0.5], ["Se", "8g", 0.2207, 0.2409, 0.6383]], "relaxed_in": "r²SCAN+rVV10", "starting_structure": "a calculated one, made by putting other elements into a structure from the Materials Project or the Crystallography Open Database and relaxing it with the learned potential PET-OMat"}, "values": {"static_permittivity": 10.3, "electronic_permittivity": 7.71, "ionic_permittivity": 2.61, "refractive_index": 2.78, "principal_refractive_indices": [2.774, 2.774, 2.783], "birefringence": 0.009, "reflectance_below_the_gap": 0.221, "electronic_polarisability_Å3_per_formula_unit": 28.7, "static_permittivity_tensor": [[9.99, 0, 0], [0, 9.99, 0], [0, 0, 11.0]], "electronic_permittivity_tensor": [[7.69, 0, 0], [0, 7.69, 0], [0, 0, 7.74]], "born_charges_e": [{"site": "Ag", "mean": 1.02, "tensor": [[1.13, -0.03, 0], [0.03, 1.13, 0], [0, 0, 0.81]]}, {"site": "Ga", "mean": 2.71, "tensor": [[2.64, -0.6, 0], [0.6, 2.64, 0], [0, 0, 2.84]]}, {"site": "Ge", "mean": 2.79, "tensor": [[2.67, 0.8, 0], [-0.8, 2.67, 0], [0, 0, 3.03]]}, {"site": "Se", "mean": -1.63, "tensor": [[-2.0, -0.18, -0.63], [-0.09, -1.22, 0.1], [-0.59, 0.35, -1.67]]}], "infrared_active_frequencies_cm-1": [49, 68, 106, 121, 149, 167, 210, 245, 268, 280], "permittivity_that_each_adds": [0.21, 0.08, 0.03, 0.29, 0.29, 0.17, 0.39, 0.68, 0.31, 0.16], "other_optical_frequencies_cm-1": [134, 178, 208], "highest_polar_longitudinal_frequency_cm-1": 291}, "ground_state": {"method": "r²SCAN+rVV10", "program": "dft", "energy_above_hull_meV_per_atom": 0, "magnetic_order": "none"}, "notes_on_the_results": {"notes": ["Of the 2.61 that the ions add to the mean permittivity, 0.68 comes from the vibration at 245 cm⁻¹ (kinetic energy 50% Ga and 46% Se), 0.39 from that at 210 cm⁻¹ (58% Se and 42% Ga) and 0.31 from that at 268 cm⁻¹ (54% Ge and 38% Se). The lowest vibration that adds 0.1 or more is at 49 cm⁻¹ (46% Ag and 44% Se), and adds 0.21. The polar vibrations' mean frequency, weighted by what each adds and taken over inverse squares, is 124 cm⁻¹.", "The lowest optical vibration's kinetic energy is 46% Ag and 44% Se, and the highest one's 59% Ge and 39% Se."]}, "run_times": {"this_property": ["r²SCAN+rVV10 finite-difference Γ-point phonons with their ground state (7 atoms, 5×5×5 k-mesh): 55 s on 16 vCPUs (AMD EPYC).", "r²SCAN DFPT permittivity and Born charges with their ground state (7 atoms, 5×5×5 k-mesh, further k-points of its own for the field's response): 25 s on 16 vCPUs (AMD EPYC).", "Together these used 21 vCPU-minutes."]}}